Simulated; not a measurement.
{"formula": "Mg5Pt4In", "space_group": "P4/mmm", "property": "plasma frequency and Fermi velocity", "method": {"name": "r²SCAN", "program": "The DFT code and BoltzTraP2 26.3.1", "known_error": "In our tests on 28 metals, its plasma frequencies missed the measured ones by 13% in the median and were mostly too high, most of all in the magnets Fe and FeSn, at 1.7 and 2.6 times the measured."}, "notes": ["BoltzTraP2 interpolated the bands from 338 irreducible k-points. The sums over the Fermi surface are at 300 K, without spin–orbit coupling. The plasma frequency is Drude's, unscreened. All electrons are taken to have one mean free path λ, which isn't calculated. Correlations that make electrons heavier are left out."], "caution": "The crystal's structure or ground state is in some doubt; see the notes after the results.", "structure": {"cell": {"a": 3.023, "c": 18.341}, "sites": [["Mg", "1a", 0, 0, 0], ["Mg", "2g", 0, 0, 0.1849], ["Mg", "2g", 0, 0, 0.3695], ["Pt", "2h", 0.5, 0.5, 0.0927], ["Pt", "2h", 0.5, 0.5, 0.2795], ["In", "1d", 0.5, 0.5, 0.5]], "relaxed_in": "r²SCAN", "starting_structure": "a calculated one from the Alexandria database"}, "values": {"plasma_frequency_eV": 6.37, "rms_fermi_velocity_1e5_m_per_s": 11.0, "resistivity_times_mean_free_path_1e-16_ohm_m2": 14.1, "lowest_plasma_frequency_eV": 6.18, "highest_plasma_frequency_eV": 6.46, "resistivity_times_mean_free_path_along_best_axis_1e-16_ohm_m2": 14.1, "resistivity_times_mean_free_path_along_worst_axis_1e-16_ohm_m2": 14.2}, "ground_state": {"method": "r²SCAN", "program": "dft", "energy_above_hull_meV_per_atom": 37, "magnetic_order": "none"}, "notes_on_the_results": {"notes": ["The plasma frequency is 6.46 eV in the ab plane and 6.18 along c, with a root mean square of 6.37. On their own k-mesh, these sums have 0.21 states per eV and atom at the Fermi level.", "The resistivity times λ is 14.1 × 10⁻¹⁶ Ω m² in the ab plane and 14.2 along c, with a harmonic mean of 14.1.", "The remaining notes are on the crystal's structure and ground state.", "The crystal's relaxation moved far from the starting structure."]}, "run_times": {"this_property": ["r²SCAN single point with band energies (10 atoms, 324 k-points, bands at 63 k-points): 19 s on 4 vCPUs (AMD EPYC).", "r²SCAN single point with band energies, 4 runs (10 atoms, 324 k-points): from 11 s (bands at 144 k-points) to 17 s (bands at 320 k-points) on 16 vCPUs (AMD EPYC), summing to 54 s.", "BoltzTraP2, band interpolation and Boltzmann transport, 3 runs (10 atoms, 10 bands): from 11 s (63 irreducible k-points) to 17 s (338 irreducible k-points) on 4 vCPUs (AMD EPYC), summing to 40 s.", "Together these used 18 vCPU-minutes."]}}